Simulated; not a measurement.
{"material": "amorphous Hf₀.₉La₀.₁O₁.₉₅ on GaN", "family": "amorphous insulators on GaN and silicon carbide", "design": {"channel": "GaN", "host": "Hf", "guest": "La", "share": 0.1, "nitrogen": 0}, "what": "one cell of amorphous Hf₀.₉La₀.₁O₁.₉₅", "formula": "Hf32La4O70", "method": "Quenched from the melt with the learned potential PET-MAD, which also gave the vibrations, and relaxed with its cell in r²SCAN (our DFT code). The gap with vibrations is from one snapshot, so its difference from the gap at rest is noisy. A gap is at Γ. It passes over one filled level for every 20 anions, and up to as many empty ones that are spread over fewer than ten atoms. The optical permittivity is from r²SCAN in VASP.", "check_against_measurements": {"summary": "Barriers for holes were compared with 18 photoemission values from three groups, mostly of simple oxides on GaN. A change of insulator within one group's values was 0.63 eV off, against 1.03 eV for predicting no change, but among the metal oxides alone it was hardly better than predicting no change. Barriers for electrons failed the same check (1.6 eV off, no better than no change), and oxynitrides, the interface's own dipole and the other properties are unchecked.", "properties": {"barrier for holes": {"bar": "missed, with an error in a change of 0.63 eV, where 0.5 was allowed and predicting no change gives 1.03", "least_change_taken_as_resolved": "0.65 eV"}}, "failed": {"barrier for electrons": "an error in a change of 1.63 eV, against a bar of 0.50 and 1.60 for predicting no change"}}, "known_limit": "Against 12 measured cases on GaN and SiC, ten of this method's conduction edges were within about 0.8 eV, as often high as low. MgO's was about 3 eV too low, and that of an oxide of Al and Ti 1.5 eV too high. So a change in the barrier for electrons between insulators was no better than predicting none.", "caveats": ["By our own rule, a cell is partly crystallised if its cations' strongest Bragg peak is over half a perfect crystal's. Glassy ones have 0.15 to 0.4 of it, and some lie between.", "The hybrid's gaps of these glasses can miss those of real films by about 2 eV either way. Silica's is 9.9 eV against a measured 8.9 (Afanas'ev and Stesmans, 2000), and MgO's barriers on GaN are 2.3 eV for holes and 0.1 for electrons, against a measured 1.2 and 2.8 (Supardan and colleagues, 2019)."], "quench_ps": 13.8, "partly_crystallised": false, "density_g_cm3": 8.746, "optical_permittivity_zz": 4.261, "gap_ev": {"r2scan": 4.603, "hse06": 5.749, "dielectric_dependent_pbe0": 6.36, "dielectric_dependent_pbe0_with_vibrations": 5.983}, "cations": {"Hf": {"anions_around": 6.375, "median_bond_angstrom": 2.102}, "La": {"anions_around": 7.5, "median_bond_angstrom": 2.499}}, "largest_force_left_ev_angstrom": 0.026, "structure_from_learned_potential": {"lattice_angstrom": [[11.201, 0.0, 0.0], [0.0, 11.201, 0.0], [0.0, 0.0, 11.201]], "sites_fractional": [["O", 0.4839, 0.0216, 0.3915], ["O", 0.4429, 0.9972, 0.0621], ["O", 0.9235, 0.8275, 0.7036], ["O", 0.5055, 0.0249, 0.7043], ["O", 0.9188, 0.6831, 0.1692], ["O", 0.4533, 0.8487, 0.5512], ["La", 0.987, 0.1496, 0.9706], ["La", 0.3335, 0.9492, 0.2366], ["Hf", 0.8468, 0.8663, 0.5354], ["O", 0.6403, 0.338, 0.383], ["Hf", 0.8442, 0.549, 0.4774], ["O", 0.078, 0.188, 0.6056], ["O", 0.6807, 0.8623, 0.1634], ["Hf", 0.1097, 0.4718, 0.9797], ["Hf", 0.693, 0.2491, 0.8701], ["O", 0.205, 0.8564, 0.0404], ["Hf", 0.5749, 0.7276, 0.1201], ["O", 0.0738, 0.6661, 0.9435], ["O", 0.1938, 0.0935, 0.0751], ["O", 0.4695, 0.5459, 0.156], ["Hf", 0.9023, 0.1525, 0.6076], ["Hf", 0.2725, 0.0001, 0.9421], ["Hf", 0.5373, 0.6872, 0.527], ["O", 0.5816, 0.8027, 0.9568], ["O", 0.4211, 0.1209, 0.8979], ["O", 0.7673, 0.0154, 0.6191], ["Hf", 0.0454, 0.6786, 0.7507], ["O", 0.671, 0.8432, 0.7707], ["O", 0.8871, 0.1755, 0.4278], ["O", 0.2479, 0.4192, 0.6216], ["Hf", 0.7818, 0.4697, 0.0305], ["O", 0.3745, 0.3921, 0.8322], ["O", 0.1432, 0.4255, 0.1657], ["O", 0.9517, 0.0509, 0.7677], ["La", 0.7941, 0.2628, 0.2521], ["O", 0.1143, 0.294, 0.9849], ["Hf", 0.1897, 0.1372, 0.4798], ["O", 0.5944, 0.1752, 0.5194], ["O", 0.8002, 0.3989, 0.5843], ["Hf", 0.4961, 0.2021, 0.3614], ["O", 0.6525, 0.5967, 0.0082], ["O", 0.5928, 0.1817, 0.2063], ["O", 0.374, 0.8658, 0.8624], ["Hf", 0.6433, 0.6725, 0.8382], ["Hf", 0.5772, 0.9869, 0.548], ["Hf", 0.6232, 0.3502, 0.5676], ["Hf", 0.534, 0.9572, 0.8711], ["O", 0.8517, 0.26, 0.7597], ["O", 0.9198, 0.4646, 0.3464], ["O", 0.9177, 0.8918, 0.9611], ["Hf", 0.8077, 0.7947, 0.26], ["O", 0.1777, 0.2824, 0.361], ["Hf", 0.3708, 0.5257, 0.7073], ["Hf", 0.2777, 0.8053, 0.5304], ["O", 0.1425, 0.8381, 0.8202], ["O", 0.8753, 0.719, 0.4262], ["O", 0.3484, 0.2155, 0.4985], ["O", 0.9541, 0.4866, 0.0735], ["O", 0.9466, 0.5774, 0.6221], ["O", 0.3574, 0.1643, 0.234], ["O", 0.9664, 0.905, 0.2038], ["O", 0.343, 0.319, 0.0742], ["Hf", 0.5785, 0.4973, 0.3031], ["Hf", 0.3168, 0.638, 0.2506], ["O", 0.705, 0.434, 0.1824], ["O", 0.6627, 0.5506, 0.4709], ["O", 0.6993, 0.0618, 0.8891], ["O", 0.4606, 0.6266, 0.3713], ["O", 0.1194, 0.7746, 0.606], ["O", 0.2231, 0.6216, 0.7727], ["Hf", 0.2735, 0.718, 0.9167], ["La", 0.3727, 0.2155, 0.7201], ["O", 0.4634, 0.4245, 0.5715], ["O", 0.8211, 0.6269, 0.8162], ["O", 0.1466, 0.6825, 0.1851], ["O", 0.0268, 0.476, 0.8179], ["O", 0.9852, 0.1671, 0.1945], ["O", 0.5891, 0.2763, 0.7295], ["Hf", 0.0325, 0.7954, 0.0718], ["O", 0.5647, 0.6098, 0.688], ["O", 0.4022, 0.7655, 0.1515], ["Hf", 0.2898, 0.4035, 0.451], ["O", 0.8195, 0.944, 0.3713], ["Hf", 0.4653, 0.1811, 0.0777], ["O", 0.6772, 0.6574, 0.2592], ["O", 0.1518, 0.034, 0.3398], ["O", 0.5614, 0.3137, 0.9875], ["O", 0.9906, 0.9878, 0.5279], ["O", 0.2708, 0.5551, 0.0155], ["Hf", 0.8684, 0.4561, 0.7465], ["Hf", 0.0417, 0.5469, 0.241], ["Hf", 0.4327, 0.4594, 0.9913], ["Hf", 0.9736, 0.0388, 0.3243], ["O", 0.4401, 0.6151, 0.8799], ["Hf", 0.8213, 0.9321, 0.8195], ["O", 0.2015, 0.537, 0.362], ["O", 0.2768, 0.7845, 0.3584], ["O", 0.3569, 0.6512, 0.5755], ["O", 0.7271, 0.4316, 0.8586], ["O", 0.427, 0.3823, 0.3321], ["O", 0.8126, 0.2815, 0.0187], ["Hf", 0.0969, 0.9559, 0.6948], ["O", 0.6697, 0.8195, 0.5178], ["Hf", 0.1969, 0.2509, 0.1721], ["O", 0.2388, 0.985, 0.5782], ["O", 0.1895, 0.0759, 0.8074]]}, "structure_after_r2scan": {"lattice_angstrom": [[10.839, -0.131, -0.184], [-0.131, 11.214, -0.062], [-0.184, -0.062, 11.545]], "sites_fractional": [["O", 0.4776, 0.0216, 0.3912], ["O", 0.4171, 0.0191, 0.0399], ["O", 0.9178, 0.8225, 0.6951], ["O", 0.5056, 0.027, 0.7033], ["O", 0.9133, 0.6766, 0.173], ["O", 0.4527, 0.8457, 0.5531], ["La", 0.9565, 0.1318, 0.9896], ["La", 0.3294, 0.9531, 0.2328], ["Hf", 0.8499, 0.866, 0.5316], ["O", 0.638, 0.3424, 0.3877], ["Hf", 0.8556, 0.5506, 0.4846], ["O", 0.0945, 0.1808, 0.6178], ["O", 0.6858, 0.8644, 0.1657], ["Hf", 0.0952, 0.4606, 0.9861], ["Hf", 0.6783, 0.2408, 0.8606], ["O", 0.2019, 0.8419, 0.0458], ["Hf", 0.5775, 0.7283, 0.1135], ["O", 0.0645, 0.6639, 0.9368], ["O", 0.1741, 0.0822, 0.0751], ["O", 0.4623, 0.5496, 0.1581], ["Hf", 0.9074, 0.1498, 0.6133], ["Hf", 0.253, 0.9838, 0.9487], ["Hf", 0.5344, 0.681, 0.5316], ["O", 0.6004, 0.8114, 0.9593], ["O", 0.5146, 0.1477, 0.9007], ["O", 0.7686, 0.0131, 0.6149], ["Hf", 0.0365, 0.6897, 0.7536], ["O", 0.6619, 0.8439, 0.7666], ["O", 0.9038, 0.1735, 0.4344], ["O", 0.2464, 0.4137, 0.6148], ["Hf", 0.7573, 0.4472, 0.0343], ["O", 0.381, 0.4006, 0.8274], ["O", 0.1433, 0.4212, 0.1676], ["O", 0.9625, 0.0478, 0.7665], ["La", 0.8043, 0.2734, 0.2733], ["O", 0.0972, 0.2835, 0.9987], ["Hf", 0.1907, 0.1427, 0.4794], ["O", 0.6027, 0.1749, 0.5156], ["O", 0.7998, 0.4035, 0.5844], ["Hf", 0.4963, 0.2017, 0.3598], ["O", 0.6458, 0.5908, 0.0046], ["O", 0.5987, 0.1836, 0.2125], ["O", 0.3768, 0.8651, 0.8709], ["Hf", 0.6413, 0.6752, 0.8406], ["Hf", 0.5757, 0.9886, 0.5498], ["Hf", 0.6193, 0.3535, 0.565], ["Hf", 0.5394, 0.9604, 0.8651], ["O", 0.8399, 0.2539, 0.7486], ["O", 0.9215, 0.4627, 0.3547], ["O", 0.9181, 0.8852, 0.9579], ["Hf", 0.809, 0.7905, 0.2644], ["O", 0.1777, 0.2804, 0.3593], ["Hf", 0.3596, 0.529, 0.7012], ["Hf", 0.2743, 0.8102, 0.5222], ["O", 0.1407, 0.8545, 0.8298], ["O", 0.8852, 0.7184, 0.4293], ["O", 0.3556, 0.2231, 0.5007], ["O", 0.9387, 0.4776, 0.078], ["O", 0.9588, 0.5742, 0.6308], ["O", 0.3582, 0.1658, 0.2258], ["O", 0.9688, 0.9, 0.2019], ["O", 0.3426, 0.3141, 0.0622], ["Hf", 0.5768, 0.5002, 0.3053], ["Hf", 0.3167, 0.6432, 0.2517], ["O", 0.7027, 0.4352, 0.194], ["O", 0.6702, 0.5603, 0.4702], ["O", 0.7284, 0.059, 0.8788], ["O", 0.4563, 0.6245, 0.3756], ["O", 0.126, 0.7888, 0.6183], ["O", 0.218, 0.6276, 0.7691], ["Hf", 0.2716, 0.7125, 0.9168], ["La", 0.3665, 0.2166, 0.7238], ["O", 0.4645, 0.4465, 0.5555], ["O", 0.8207, 0.6296, 0.8079], ["O", 0.1447, 0.6698, 0.1749], ["O", 0.0252, 0.4514, 0.8254], ["O", 0.9747, 0.1624, 0.2004], ["O", 0.5785, 0.2863, 0.7184], ["Hf", 0.0236, 0.7831, 0.0717], ["O", 0.5547, 0.612, 0.6938], ["O", 0.4078, 0.7722, 0.1572], ["Hf", 0.2923, 0.4096, 0.4459], ["O", 0.8214, 0.9402, 0.3713], ["Hf", 0.4786, 0.1939, 0.0764], ["O", 0.6713, 0.6603, 0.2572], ["O", 0.1558, 0.0306, 0.3448], ["O", 0.5735, 0.3428, 0.0022], ["O", 0.9969, 0.9874, 0.5331], ["O", 0.2628, 0.5476, 0.0034], ["Hf", 0.8656, 0.4509, 0.7488], ["Hf", 0.037, 0.5403, 0.2397], ["Hf", 0.4332, 0.468, 0.9885], ["Hf", 0.9745, 0.0344, 0.3221], ["O", 0.4404, 0.6263, 0.8882], ["Hf", 0.8272, 0.9249, 0.8122], ["O", 0.1975, 0.5399, 0.3586], ["O", 0.2711, 0.7892, 0.3526], ["O", 0.3435, 0.6524, 0.5703], ["O", 0.7284, 0.4249, 0.8576], ["O", 0.4218, 0.3796, 0.325], ["O", 0.7976, 0.2658, 0.0166], ["Hf", 0.1137, 0.9662, 0.6916], ["O", 0.6679, 0.8184, 0.515], ["Hf", 0.1953, 0.248, 0.1652], ["O", 0.2507, 0.9922, 0.5728], ["O", 0.2256, 0.0776, 0.8059]]}, "run_times": ["r²SCAN and HSE06 on the channel's crystal in our DFT code (4 atoms): 11 s on 16 vCPUs (Intel Xeon).", "melt, quench and vibrations of the glass with PET-MAD, 6 runs (106 atoms): 1,339 to 1,938 s each on 4 vCPUs (AMD EPYC).", "r²SCAN relaxation of the glass in our DFT code, 6 runs (106 atoms): 173 to 441 s each on 16 vCPUs (AMD EPYC, Intel Xeon).", "levels of the glass in our DFT code, once with HSE06 and twice with dielectric-dependent PBE0, 6 runs (106 atoms): 516 to 2,639 s each on 16 vCPUs (AMD EPYC, Intel Xeon).", "melt and quench of the insulator on the channel with PET-MAD, 10 runs (283 atoms): 720 to 1,614 s each on 16 vCPUs (AMD EPYC, Intel Xeon).", "r²SCAN relaxation of the stack in our DFT code, 10 runs (373 atoms): 406 to 977 s each on 16 vCPUs (AMD EPYC, Intel Xeon)."]}